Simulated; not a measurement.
{"what": "Modifying a surface, as before an etch: Cl replaced by F, on Si(100)-(2×1), with one Cl on each dimer atom", "coverage": "4 exchanges in the cell, which is 3.4 per nm², or 1/2 for each (1×1) cell of the unreconstructed face", "series": "The coverage changes, through 1, 2, 4, 6 and 8 in the cell.", "method": "Plane-wave PAW DFT in our DFT code, with a smooth cutoff centred on 570 eV, a Γ-centred 3×3 mesh, a dipole correction, and Gaussian smearing of 0.02 eV, extrapolated to zero. Slabs and gases were relaxed in r²SCAN+rVV10. RPBE, rev-vdW-DF2 and HSE06 are single points on the r²SCAN+rVV10 structures and lattice, and of those only rev-vdW-DF2 has dispersion. The cell keeps the untreated lattice, so a modified layer can be strained. Energies have no zero-point, thermal or spin–orbit terms, and none is a barrier. Each slab's energy had a search for lower electronic states, spin-polarised ones included (a lighter one in HSE06). Each gas is the lowest of a few shapes, in each functional's own lowest spin, which needn't be the measured ground state.", "starting_surface": "Cl₈H₁₆Si₅₆, over 118.2 Å². The slab was cut from the bulk crystal, with 7 atomic layers and an H-capped back. The lowest 2 layers and their H are held.", "search": "Basin hopping with short anneals, on the learned potentials PET-MAD-XS and PET-MAD-S (1.6), which have no spin, tried 6,358 structures, with the added atoms on the surface, in its bonds and beneath it. The lowest structures on like materials were also tried here, first on a learned potential. The surface's own atoms could move, but none was added or lost beyond the exchange, which fixes only the net composition. A structure didn't count if a molecule had come off, if two like added atoms had bonded, if one lay among the held atoms, or if it stood over 6 Å above the starting top. DFT calculated 5 of them and relaxed 4, with PET-MAD-S choosing the optimiser's steps. The lowest in this cell needn't be the real surface's form, nor one that it can reach.", "known_errors": "This kind's check against measurements passed for structures, and missed for energies and levels. In r²SCAN+rVV10, 25 bond lengths of adatoms on metals, Si and Ge were off by a mean 1.3% (0.03 Å), and the commonest site was right in all 30 layers, though for I on Ni(100) the lowest structure was a rebuilt one, and not the measured overlayer. It overbound H, O, Cl and I on metals by a mean 12% of the bond to the free atom (0.41 eV in 14 cases, against a mark of 8%), and by 28% in the four with a halogen. On those 14, rev-vdW-DF2 erred by 12% and RPBE by 5%. They take the lowest calculated coverage, which can be below the measured one. In r²SCAN+rVV10, eight changes of a work function, ionisation energy or electron affinity were off by a mean 38% (0.51 eV, against a mark of 25%), and 11 of 12 measured signs were right. The largest error was 87% (2.6 eV), for O on diamond, where the search found a rebuilt layer that the real surface needn't have. No binding energy was checked on a semiconductor. Against nine measured enthalpies of reactions among main-group gases, the bare electronic energies were off by a mean 2% (0.16 eV) in r²SCAN+rVV10, 8% in RPBE, 5% in rev-vdW-DF2 and 2% in HSE06. Against four of tungsten's fluorides, which also lack spin–orbit coupling, r²SCAN+rVV10 overbound by a mean 7% (0.9 eV). Removal energies haven't been checked against measurements, and aren't etch rates. They can jump by several eV between coverages, with how well the hole heals. Of about 1,600 whose remaining atoms another calculation also reached, a fifth were over 10% lower with the rest in its lowest known form. RPBE's removal energies can be far below the others'. In one test each on Si, TiN and HfO₂, relaxing the slabs in RPBE at its own volume raised them by 1, 5 and 19% (up to 0.65 eV), which closed under a fifth of that difference. A second search, twice as hard and from another seed, ended over 0.05 eV a cell above or below the first in 3 of 78 plain overlayers, and in 33 of 76 rebuilt layers. Those 33 differed by a median 3% of the mean reaction energy (0.04 eV), and four by over 10%. On the same structures and one k-point, VASP differed from our DFT code by a mean 0.7% in both 173 reaction energies (0.01 eV) and 100 removal energies (0.03 eV).", "lowest_structure_in_r²SCAN+rVV10": "The added atoms lie on the surface, and break none of its back bonds.", "reaction_energies_eV (negative is downhill)": [{"reaction": "Cl(surface) + HF(g) → F(surface) + HCl(g)", "mean_from_the_starting_surface": {"r²SCAN+rVV10": -0.18, "RPBE": -0.26, "rev-vdW-DF2": -0.13, "HSE06": -0.2}, "methods_on_its_sign": "they agree", "mean_from_2_to_4_in_the_cell": {"r²SCAN+rVV10": -0.18, "RPBE": -0.25, "rev-vdW-DF2": -0.13, "HSE06": -0.2}}, {"reaction": "Cl(surface) + 1/2 F₂(g) → F(surface) + 1/2 Cl₂(g)", "mean_from_the_starting_surface": {"r²SCAN+rVV10": -2.03, "RPBE": -2.06, "rev-vdW-DF2": -1.98, "HSE06": -2.13}, "methods_on_its_sign": "they agree"}], "taking_off_an_atom": {"about": "The energy to take one atom of the surface into the gas, alone or with ligands from within 5 Å. PET-MAD-S ranked up to 12 unlike atoms that have enough within that reach, mostly with only their own and the nearest others, and DFT relaxed what the easiest of those left behind. That had no further search, so each value is an upper bound on its reaction's energy in this cell. A lone atom was taken from a modified site. Bonds and moves are net changes, since a like atom can drop into the hole. Only these products were tried.", "from_this_surface": [{"leaves_as": "SiF(g)", "its_unpaired_electrons_in_r²SCAN+rVV10": 1, "energy_eV": {"r²SCAN+rVV10": 6.11, "RPBE": 5.15, "rev-vdW-DF2": 5.58, "HSE06": 6.0}, "methods_on_the_sign": "they agree", "bonds_cut": {"Si–Si": 3}, "its_ligands": "It had 1 of its 1 ligand already.", "atoms_tried": 3, "largest_move_of_the_rest_Å": 1.09}, {"leaves_as": "SiF₂(g)", "its_unpaired_electrons_in_r²SCAN+rVV10": 0, "energy_eV": {"r²SCAN+rVV10": 5.29, "RPBE": 4.24, "rev-vdW-DF2": 4.75, "HSE06": 5.06}, "methods_on_the_sign": "they agree", "bonds_cut": {"Si–Si": 3, "Si–F": 1}, "its_ligands": "It had 1 of its 2 ligands, and took 1 from other atoms.", "atoms_tried": 2, "largest_move_of_the_rest_Å": 1.41}, {"leaves_as": "SiF₄(g)", "its_unpaired_electrons_in_r²SCAN+rVV10": 0, "energy_eV": {"r²SCAN+rVV10": 4.96, "RPBE": 4.09, "rev-vdW-DF2": 4.32, "HSE06": 4.8}, "methods_on_the_sign": "they agree", "bonds_cut": {"Si–Si": 3, "Si–Cl": 1, "Si–F": 4}, "net_bonds_gained_by_the_rest": {"Si–Cl": 2}, "its_ligands": "It had none of its 4 ligands, and took 4 from other atoms.", "atoms_tried": 1, "largest_move_of_the_rest_Å": 2.14, "with_the_rest_in_its_lowest_known_form": {"about": "Another calculation reached a lower structure of the remaining atoms, from another starting surface on the same held atoms. Getting there from this one may take several hops, which weren't calculated.", "energy_eV": {"r²SCAN+rVV10": 4.34, "RPBE": 3.39, "rev-vdW-DF2": 3.85, "HSE06": 4.2}}}], "from_the_starting_surface": [{"leaves_as": "SiCl(g)", "its_unpaired_electrons_in_r²SCAN+rVV10": 1, "energy_eV": {"r²SCAN+rVV10": 6.22, "RPBE": 5.05, "rev-vdW-DF2": 5.74, "HSE06": 6.0}, "methods_on_the_sign": "they agree", "bonds_cut": {"Si–Si": 3}, "its_ligands": "It had 1 of its 1 ligand already.", "atoms_tried": 2, "largest_move_of_the_rest_Å": 0.6, "with_the_rest_in_its_lowest_known_form": {"about": "Another calculation reached a lower structure of the remaining atoms, from another starting surface on the same held atoms. Getting there from this one may take several hops, which weren't calculated.", "energy_eV": {"r²SCAN+rVV10": 6.12, "RPBE": 5.23, "rev-vdW-DF2": 5.67, "HSE06": 6.02}}}]}, "the_modified_layer": {"about": "All in r²SCAN+rVV10, as means over each group. For the surface's own atoms, two numbers are the values before and after the modification. Bonds are judged by distance. A back bond joins two of the starting surface's atoms, other than H and terminal groups, and counts as broken once it's 25% longer or another atom has gone into it. ICOHP (more negative for a stronger covalent bond, and not a bond energy) and the bond order ICOBI come from our DFT code's own, still provisional projection, and compare only between bonds of the same elements. Bader's charges are left out where their basins are in doubt. Löwdin's depend on the projection, and show only trends.", "added_atoms": [{"atoms": "4 F, bonded to 1 Si", "height_over_those_Å": 1.51, "Bader_charge_e": -0.87, "Löwdin_charge_e": -0.46, "F–Si": {"length_Å": 1.601, "ICOHP_eV": -8.16, "ICOBI": 0.67}}], "lowest_and_highest_added_atom_over_the_starting_top_Å": [-0.43, -0.43], "mean_distance_to_the_nearest_like_added_atom_Å": {"F": 5.19}, "the_surface's_atoms": [{"atoms": "4 Si, bonded to 1 F of the added atoms", "rise_Å": 0.0, "Bader_charge_e": [0.74, 0.91], "change_of_Löwdin_charge_e": 0.34, "back_bonds_an_atom": {"before": 3.0, "kept": 3.0}, "kept_back_bonds": {"to": "Si", "length_Å": [2.377, 2.378], "ICOHP_eV": [-5.29, -5.43], "ICOBI": [0.875, 0.876]}}], "broken_back_bonds_in_the_cell": 0}, "levels_eV": {"about": "The edges are the highest filled and lowest empty levels on the mesh, from the vacuum over the top face. The whole slab's are often states of its untreated back, so the upper half's take only levels with a third or more of their weight above about the starting slab's middle, and can jump by 1 eV or more as a level crosses that share. They are a thin slab's, which may be surface states, and aren't the bulk's ionisation energy or electron affinity.", "edges": {"r²SCAN+rVV10": {"before": {"whole_slab": [-6.19, -4.91], "upper_half": [-6.19, -4.91]}, "after": {"whole_slab": [-6.42, -5.15], "upper_half": [-6.42, -5.15]}}, "HSE06": {"before": {"whole_slab": [-6.52, -4.8], "upper_half": [-6.52, -4.8]}, "after": {"whole_slab": [-6.77, -5.07], "upper_half": [-6.77, -5.07]}}}, "rise_of_the_vacuum_level_over_the_held_atoms'_potential": {"r²SCAN+rVV10": 0.22, "RPBE": 0.22, "rev-vdW-DF2": 0.23, "HSE06": 0.24}}, "other_structures": {"others_that_r²SCAN+rVV10_relaxed_to_within_0.01_to_0.2_eV_a_cell": 2, "some_with_other_sites_or_bonds (which needn't be the next lowest)": [{"r²SCAN+rVV10_energy_above_this_one_eV_a_cell": 0.55, "added_atoms": "4 F bonded to 1 Si. Broken bonds of the surface's own: 2. New ones: 2."}]}, "structure": {"about": "Relaxed in r²SCAN+rVV10, in Cartesian Å, and without its 56 deepest atoms.", "cell": [[10.872, 0.0, 0.0], [0.0, 10.872, 0.0], [0.0, 0.0, 30.0]], "added": ["F 2.84 5.31 12.44", "F 8.28 10.75 12.44", "F 2.59 0.12 12.44", "F 8.03 5.56 12.44"], "others": ["Cl 5.43 8.17 12.86", "Cl 10.86 2.73 12.86", "Cl 0.01 8.14 12.86", "Cl 5.45 2.71 12.86", "Si 3.23 4.93 10.94", "Si 8.66 10.37 10.94", "Si 2.21 0.51 10.93", "Si 7.65 5.94 10.93", "Si 5.93 7.66 10.93", "Si 0.50 2.22 10.93", "Si 4.94 3.22 10.93", "Si 10.37 8.65 10.93", "Si 4.14 6.73 9.72", "Si 6.86 9.45 9.72", "Si 9.57 1.30 9.72", "Si 1.42 4.02 9.72", "Si 6.73 4.14 9.72", "Si 1.30 9.58 9.72", "Si 4.02 1.42 9.72", "Si 9.45 6.86 9.72"]}, "beyond_DFT": {"method": "The RPA is exact exchange and the random-phase approximation's correlation on PBEsol's orbitals, in our DFT code, as single points without spin on the r²SCAN+rVV10 structures, and rSE adds renormalised single excitations. The slabs have one shifted k-point, or 2×2 where that needed a large correction, and 10 Å or more of vacuum, and the response a cutoff of 200 eV, with our DFT code's own corrections for the mesh and that cutoff. A 2×2 mesh moved three such energies by at most 2%, and six with large corrections by 1 to 22% (about 0.02 eV at most). 400 eV moved three on Si(100) by about 1%. These values haven't been checked against measurements.", "k_mesh": "1×1", "reaction": "Cl(surface) + HF(g) → F(surface) + HCl(g)", "mean_from_the_starting_surface_eV": {"RPA": -0.15, "RPA+rSE": -0.25}}, "run_times": ["r²SCAN+rVV10 relaxation of the starting surface in our DFT code, with other functionals' single points (80 atoms): 514 s on 16 vCPUs (AMD EPYC).", "r²SCAN+rVV10 relaxations of a gas in our DFT code, with other functionals' single points, 8 runs (2 to 5 atoms): 69 to 1,851 s each on 8 vCPUs (AMD EPYC).", "relaxations with the treatment undone, on the learned potential PET-MAD-S (1.6): 135 s on 16 vCPUs (Intel Xeon).", "r²SCAN+rVV10 relaxations of the surfaces that products leave behind, in our DFT code, with other functionals' single points, 4 runs (75 to 78 atoms): 1,614 to 5,233 s each on 16 vCPUs (AMD EPYC, Intel Xeon).", "HSE06 single points in our DFT code, from r²SCAN+rVV10's states, 2 runs (80 atoms): 56 to 79 s each on one H200.", "basin hopping on the learned potentials PET-MAD-XS and PET-MAD-S (1.6), 2 runs (80 atoms): 846 to 1,095 s each on 16 vCPUs (AMD EPYC).", "r²SCAN+rVV10 relaxations of a coverage's candidates in our DFT code, with other functionals' single points, 2 runs (80 atoms): 636 to 1,016 s each on 16 vCPUs (AMD EPYC, AMD EPYC 9755).", "relaxations with a learned potential, and not DFT (80 atoms): 1 s on one shared H100.", "the RPA on PBEsol's orbitals, in our DFT code, 3 runs (2 to 80 atoms): 10 to 39 s each on one H200.", "the RPA on PBEsol's orbitals, in our DFT code (2 atoms): 12 s on one H100."]}